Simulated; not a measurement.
{"formula": "C4H7CdIN2OS2", "space_group": "P2_1/c", "property": "refractive index and optical absorption", "method": {"name": "r²SCAN+rVV10 by independent particles, moved to HSE06's gap, without excitons, local fields, phonons or spin–orbit coupling", "program": "dft", "known_error": "In our tests on 54 crystals with direct gaps over 1.2 eV, it missed the refractive index measured below the gap by 3% on average, while Abbe numbers were about a quarter too high, and absorption near the edge was often only half the measured."}, "notes": ["Local fields would lower the index and the absorption most for light polarised perpendicular to its chains. If p, d or f levels of I form a band edge, spin–orbit coupling mixes them, which can brighten a weak or forbidden transition, though not one that parity forbids, and can shrink the spread between polarisations.", "The remaining notes are on the crystal's structure and ground state.", "The gap in r²SCAN+rVV10 is typically 20 to 30% too narrow, by our tests.", "With spin–orbit coupling a gap in r²SCAN+rVV10 is usually too narrow, so it needn't be nearer the real one than the gap without."], "caution": "Some of these results are doubtful; see the notes after them.", "values": {"refractive_index_at_long_wavelengths": 1.88, "electronic_permittivity": 3.53, "refractive_index_at_589_nm": 1.93, "refractive_index_at_589_nm_by_polarisation": {"at 24° from a": 1.82, "at 16° from c": 1.94, "along b": 2.04}, "birefringence_at_long_wavelengths": 0.2, "birefringence_at_589_nm": 0.22, "abbe_number": 23, "onset_of_direct_absorption_at_1_per_μm_eV": 4.6, "onset_above_band_gap_eV": 0.25, "onset_of_direct_absorption_at_10_per_μm_eV": 4.78, "direct_absorption_at_589_nm_per_μm": 0, "efficiency_of_an_ideal_solar_cell_0.5_μm_thick_by_direct_absorption_percent": 0.0}, "structure": {"cell": {"a": 4.149, "b": 19.892, "c": 12.145, "beta": 97.46}, "sites": [["Cd", "4e", 0.2418, 0.1217, 0.3648], ["C", "4e", 0.0649, 0.6132, 0.5849], ["C", "4e", 0.1967, 0.1994, 0.8202], ["C", "4e", 0.2183, 0.5466, 0.6178], ["C", "4e", 0.2222, 0.5446, 0.9203], ["O", "4e", 0.0873, 0.1372, 0.821], ["N", "4e", 0.2102, 0.0111, 0.3898], ["N", "4e", 0.3322, 0.2132, 0.7303], ["H", "4e", 0.0392, 0.5106, 0.6401], ["H", "4e", 0.1244, 0.1094, 0.9864], ["H", "4e", 0.3347, 0.1778, 0.6705], ["H", "4e", 0.241, 0.6508, 0.5656], ["H", "4e", 0.3257, 0.5264, 0.5473], ["H", "4e", 0.4299, 0.2409, 0.2189], ["H", "4e", 0.4097, 0.5516, 0.6878], ["S", "4e", 0.1672, 0.2463, 0.4262], ["S", "4e", 0.2372, 0.6231, 0.9617], ["I", "4e", 0.3327, 0.6227, 0.3062]], "relaxed_in": "r²SCAN+rVV10", "starting_structure": "a measured one from the Crystallography Open Database"}, "ground_state": {"method": "r²SCAN+rVV10", "program": "dft", "energy_above_hull_meV_per_atom": 207, "magnetic_order": "none"}, "notes_on_the_results": {"notes": ["Every transition is moved up by 0.64 eV, which makes the least direct gap 4.35 eV, as in HSE06. That is also its band gap.", "The transition across r²SCAN+rVV10's least direct gap, at Γ, is weak: its Kane energy 2|p|²/m is 0.25 eV, as a mean over polarisations. That is summed over the 2 transitions within about 0.03 eV of the lowest. The first transition at that point whose mean Kane energy is 1 eV or more lies 0.25 eV higher.", "Some polarisation reaches 1 per μm at 4.37 eV, and at 4.65 eV all of them do, a spread of 0.29 eV. The first polarisation lies nearly perpendicular to the bc plane and the last perpendicular to the ab plane, 79° apart.", "Up to 11 eV, the mean ε₂, smoothed by 0.1 eV, has peaks of 5.6 at 6.3 eV and 3.5 at 8.9 eV.", "Spin–orbit coupling, which is left out, narrows the least direct gap by 0.12 eV, and may move the onsets by as much.", "The onsets share the error of HSE06's gap. In our tests on crystals other than halides to which it gave 4 to 6 eV, HSE06 missed 14 measured band gaps by 0.4 eV on average, nearly always too narrow, and 28 edges of absorption by as much, either way.", "The remaining notes are on the crystal's structure and ground state.", "The crystal's relaxation moved far from the starting structure.", "Its volume ends 5% smaller than in the measured structure from which it began. The calculation leaves out thermal and zero-point expansion.", "The ground state's band edges weren't searched for again with spin–orbit coupling, so its gap with that may be too wide."]}, "run_times": {"this_property": ["HSE06 single point with band energies (72 atoms, 6 k-points, bands at 6 k-points): 56 s on 32 vCPUs (AMD EPYC).", "r²SCAN+rVV10 single point with independent-particle optics (72 atoms, 20 k-points, 10-point k-mesh for the optics, 388 bands, k·p interpolation between the k-points): 84 s on 16 vCPUs (AMD EPYC).", "r²SCAN+rVV10 single point with independent-particle optics (72 atoms, 20 k-points, 1 k-point for the optics, 122 empty bands): 53 s on 16 vCPUs (AMD EPYC).", "Together these used 66 vCPU-minutes."]}}